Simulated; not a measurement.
{"formula": "Ca2SiO4", "space_group": "C2", "property": "refractive index and optical absorption", "method": {"name": "r²SCAN by independent particles, moved to HSE06's gap, without excitons, local fields, phonons or spin–orbit coupling", "program": "dft", "known_error": "In our tests on 54 crystals with direct gaps over 1.2 eV, it missed the refractive index measured below the gap by 3% on average, while Abbe numbers were about a quarter too high, and absorption near the edge was often only half the measured."}, "notes": ["The remaining notes are on the crystal's structure and ground state.", "The gap in r²SCAN is typically 20 to 30% too narrow, by our tests."], "structure": {"cell": {"a": 10.011, "b": 5.219, "c": 6.976, "beta": 93.97}, "sites": [["Ca", "2a", 0, 0, 0], ["Ca", "2b", 0, 0.0497, 0.5], ["Ca", "4c", 0.161, 0.4916, 0.1952], ["Si", "4c", 0.1695, 0.5142, 0.712], ["O", "4c", 0.0841, 0.3521, 0.8623], ["O", "4c", 0.1279, 0.8147, 0.7477], ["O", "4c", 0.1389, 0.409, 0.4973], ["O", "4c", 0.17, 0.971, 0.2242]], "relaxed_in": "r²SCAN", "starting_structure": "a calculated one from the Alexandria database"}, "values": {"refractive_index_at_long_wavelengths": 1.71, "electronic_permittivity": 2.92, "refractive_index_at_589_nm": 1.73, "refractive_index_at_589_nm_by_polarisation": {"at 26° from a": 1.72, "along b": 1.73, "at 30° from c": 1.74}, "birefringence_at_long_wavelengths": 0.021, "birefringence_at_589_nm": 0.022, "abbe_number": 56, "onset_of_direct_absorption_at_1_per_μm_eV": 6.49, "onset_above_band_gap_eV": 0.62, "onset_of_direct_absorption_at_10_per_μm_eV": 7.25, "direct_absorption_at_589_nm_per_μm": 0, "efficiency_of_an_ideal_solar_cell_0.5_μm_thick_by_direct_absorption_percent": 0.0}, "measured": ["Measured on Ca2SiO4 (β (larnite), P21/c): refractive index 1.715 (at 589 nm).", "Measured on Ca2SiO4 (phase not stated): refractive index 1.724 (at 589 nm, in the basal plane, uniaxial positive form).", "Measured on Ca2SiO4 (α, P63/mmc): refractive index 1.724 (at 589 nm, in the basal plane).", "Measured on Ca2SiO4 (larnite): refractive index 1.715 (at 589 nm, single tabulated value).", "Measured on Ca2SiO4 (β, P21/c): size of the birefringence 0.016.", "Measured on Ca2SiO4 (larnite, P21/c): size of the birefringence 0.023 (at 589 nm)."], "ground_state": {"method": "r²SCAN", "program": "dft", "energy_above_hull_meV_per_atom": 83, "magnetic_order": "none"}, "notes_on_the_results": {"notes": ["Every transition is moved up by 0.99 eV, which makes the least direct gap 5.88 eV, as in HSE06. That is also its band gap, to within 0.02 eV.", "The transition across r²SCAN's least direct gap, at Γ, is weak: its Kane energy 2|p|²/m is 0.47 eV, as a mean over polarisations. The first transition at that point whose mean Kane energy is 1 eV or more lies 1.03 eV higher.", "Direct absorption that is under 1 per μm, but can still matter in a thick piece, begins at the least direct gap of 5.88 eV.", "Some polarisation reaches 1 per μm at 5.96 eV, and at 6.81 eV all of them do, a spread of 0.86 eV. The first polarisation lies at 6° from a and the last at 42° from c, 58° apart.", "Up to 13 eV, the mean ε₂, smoothed by 0.1 eV, has peaks of 3.8 at 9.5 eV and 3.6 at 11.0 eV.", "The onsets share the error of HSE06's gap. In our tests on crystals other than halides to which it gave 4 to 6 eV, HSE06 missed 14 measured band gaps by 0.4 eV on average, nearly always too narrow, and 28 edges of absorption by as much, either way.", "The remaining notes are on the crystal's structure and ground state.", "The crystal lies 83 meV per atom above another structure of this formula, a measured one (COD 9014595) in space group Pnma."]}, "run_times": {"this_property": ["HSE06 single point with band energies (14 atoms, 36 k-points, bands at 4 k-points): 14 s on 16 vCPUs (AMD EPYC).", "r²SCAN single point with independent-particle optics (14 atoms, 96 k-points, 24-point k-mesh for the optics, 109 bands, k·p interpolation between the k-points): 53 s on 4 vCPUs (AMD EPYC).", "r²SCAN single point with independent-particle optics (14 atoms, 96 k-points, 1 k-point for the optics, 47 empty bands): 23 s on 4 vCPUs (AMD EPYC).", "Together these used 8.8 vCPU-minutes."]}}